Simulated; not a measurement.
{"formula": "Ba2FeV2O9", "space_group": "P2_1/m", "property": "Bader charges", "method": {"name": "r²SCAN+U (U = 2.5 eV on Fe and 1 eV on V), with Bader's analysis of the density", "program": "our DFT code", "known_error": "In our tests on over 100 crystals, our DFT code's and VASP's mean charges of an element differed by 0.01 e in the median, and by about 0.3 e at most, in perchlorates, where our DFT code's match a calculation with all the electrons."}, "notes": ["Sites are numbered by element in the order of the structure's list, and are given only where an element's atoms differ by 0.05 e or more.", "A Bader charge is not an oxidation state: in a salt it's usually smaller, and in an alloy it also counts how the atoms share the space.", "Our own script averages the atoms' charges, and gives any maximum of the density on a bond between two like atoms of a non-metal or metalloid to those atoms.", "The remaining notes are on the crystal's structure and ground state.", "In our tests on oxides, the gap in r²SCAN with a U missed measured ones by 0.5 eV on average, and was about as often too wide as too narrow.", "r²SCAN+U can choose the wrong magnetic order, or give one to a crystal that really has none."], "caution": "The crystal's structure or ground state is in some doubt; see the notes after the results.", "values": {"mean_charges_e": {"Ba": 1.68, "Fe": 2.0, "V": 2.25, "O": -1.1}, "charges_of_unlike_sites_e": {"O1": -1.07, "O2": -0.95, "O3": -1.06, "O4": -1.08, "O5": -1.19, "O6": -1.13, "O7": -1.13}, "mean_basin_volumes_Å3": {"Ba": 24.0, "Fe": 7.0, "V": 7.5, "O": 15.5}}, "structure": {"cell": {"a": 8.451, "b": 5.824, "c": 9.323, "beta": 114.34}, "sites": [["Ba", "2e", 0.293, 0.25, 0.4064], ["Ba", "2e", 0.7005, 0.25, 0.2299], ["Fe", "2a", 0, 0, 0], ["V", "2e", 0.5795, 0.25, 0.8054], ["V", "2e", 0.99, 0.25, 0.6851], ["O", "2e", 0.1241, 0.25, 0.5953], ["O", "2e", 0.1433, 0.25, 0.0676], ["O", "2e", 0.4793, 0.25, 0.9261], ["O", "2e", 0.7843, 0.25, 0.5511], ["O", "2e", 0.8125, 0.25, 0.918], ["O", "4f", 0.0252, 0.4995, 0.8008], ["O", "4f", 0.4889, 0.5177, 0.3134]], "relaxed_in": "r²SCAN+U (U = 2.5 eV on Fe and 1 eV on V)", "starting_structure": "a calculated one from the Alexandria database"}, "ground_state": {"method": "r²SCAN+U", "program": "our DFT code", "energy_above_hull_meV_per_atom": 43, "magnetic_order": "ferromagnetic", "kind_of_order_is_decided_in_this_method": false}, "notes_on_the_results": {"notes": ["The remaining notes are on the crystal's structure and ground state.", "The magnetic order is undecided, since the lowest states are too close to rank with confidence."]}, "run_times": {"this_property": ["Our DFT code, r²SCAN+U single point with Bader charges (28 atoms, 96 k-points, spin-polarised): 55 s on 16 vCPUs (AMD EPYC)."]}}